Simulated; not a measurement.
{"formula": "ZrPN3", "space_group": "C2/c", "property": "Seebeck coefficient against doping and temperature", "of": {"carriers": "holes"}, "method": {"name": "Boltzmann equation at a constant relaxation time, on HSE06's bands with spin–orbit coupling, as our own script fitted them to its levels and r²SCAN's", "program": "The DFT code and BoltzTraP2 26.3.1", "known_error": "In our only tests with gaps over 1 eV in r²SCAN, on three oxides and TiCoSb, whose gaps reach 2.2 eV, it fell short of all 14 measured coefficients, typically by a third."}, "notes": ["BoltzTraP2 interpolated the bands from 397 k-points that symmetry leaves distinct, and misses further points near the edges by about 1 meV.", "Each mass is that of one parabolic band with as many holes and the same conductivity or Seebeck coefficient.", "The values without an axis are for grains of all orientations side by side. In so low a symmetry the axes are the conductivity's principal ones, which are found anew at each doping and temperature.", "While one sign of carrier conducts, the coefficient depends on how the relaxation time changes with energy, and not on its length. The second set of values has scattering in proportion to the density of states, which in doped crystals missed measurements by more, nearly always falling short, and sometimes had the wrong sign.", "The highest power factor is sought among the dopings of 10¹⁷ to 10²¹ per cm³ that give the coefficient the carriers' own sign, and leave the Fermi level within 0.5 eV of the gap.", "Doping only moves the Fermi level in the static crystal's bands, which is crude at 10²¹ per cm³. Phonon drag and polarons are left out, and whether the crystal can be so doped or so heated isn't calculated.", "The remaining notes are on the crystal's structure and ground state.", "The gap in r²SCAN is typically 20 to 30% too narrow, by our tests."], "structure": {"cell": {"a": 9.821, "b": 8.862, "c": 5.261, "beta": 105.36}, "sites": [["Zr", "4e", 0, 0.1034, 0.25], ["Zr", "4e", 0, 0.6739, 0.25], ["P", "8f", 0.2097, 0.4079, 0.2533], ["N", "8f", 0.1211, 0.1043, 0.6561], ["N", "8f", 0.1285, 0.2578, 0.1343], ["N", "8f", 0.1435, 0.4698, 0.5002]], "relaxed_in": "r²SCAN", "starting_structure": "a calculated one from the Alexandria database"}, "values": {"net_doping_per_cm3": [1e+18, 1e+19, 1e+20, 1e+21], "seebeck_coefficient_microvolt_per_K": {"300 K": [558, 361, 178, 51], "600 K": [655, 457, 264, 100], "900 K": [714, 516, 320, 144]}, "seebeck_coefficient_with_scattering_by_density_of_states_microvolt_per_K": {"300 K": [498, 302, 125, 13], "600 K": [591, 393, 202, 38], "900 K": [644, 446, 251, 70]}, "seebeck_coefficient_by_axis_microvolt_per_K": {"best conducting": {"300 K": [559, 362, 179, 53], "600 K": [657, 459, 266, 103], "900 K": [716, 518, 322, 146]}, "second": {"300 K": [549, 352, 168, 32], "600 K": [636, 438, 244, 76], "900 K": [691, 493, 297, 121]}, "third": {"300 K": [572, 376, 199, 70], "600 K": [688, 490, 296, 116], "900 K": [745, 547, 350, 165]}}, "conductivity_over_relaxation_time_1e18_per_ohm_m_s": {"300 K": [0.022, 0.22, 2.1, 17], "600 K": [0.019, 0.19, 1.9, 15], "900 K": [0.016, 0.16, 1.5, 13]}, "conductivity_over_relaxation_time_by_axis_1e18_per_ohm_m_s": {"best conducting": {"300 K": [0.041, 0.41, 3.9, 33], "600 K": [0.036, 0.36, 3.5, 29], "900 K": [0.03, 0.3, 2.9, 24]}, "second": {"300 K": [0.018, 0.18, 1.7, 11], "600 K": [0.014, 0.14, 1.4, 9.2], "900 K": [0.011, 0.11, 1.0, 7.4]}, "third": {"300 K": [0.006, 0.06, 0.6, 8.0], "600 K": [0.0065, 0.065, 0.66, 6.9], "900 K": [0.0062, 0.062, 0.62, 5.8]}}, "fermi_level_below_the_valence_band_top_eV": {"300 K": [-0.1, -0.04, 0.03, 0.19], "600 K": [-0.27, -0.15, -0.02, 0.16], "900 K": [-0.46, -0.28, -0.1, 0.12]}, "conductivity_mass_in_electron_masses": {"300 K": [1.3, 1.3, 1.4, 1.6], "600 K": [1.5, 1.5, 1.5, 1.9], "900 K": [1.8, 1.8, 1.9, 2.2]}, "seebeck_mass_in_electron_masses": {"300 K": [1.6, 1.6, 1.7, 1.7], "600 K": [1.7, 1.8, 1.8, 1.8], "900 K": [1.8, 1.8, 1.9, 1.9]}, "highest_power_factor_over_relaxation_time_1e10_W_per_m_K2_s": {"300 K": 7.1, "600 K": 17, "900 K": 26}, "doping_at_that_power_factor_per_cm3": {"300 K": 3e+20, "600 K": 4e+20, "900 K": 8e+20}, "seebeck_coefficient_at_that_power_factor_microvolt_per_K": {"300 K": 119, "600 K": 153, "900 K": 162}, "gap_of_these_bands_eV": 3.18}, "ground_state": {"method": "r²SCAN", "program": "dft", "energy_above_hull_meV_per_atom": 0, "magnetic_order": "none"}, "notes_on_the_results": {"notes": ["The bands are r²SCAN's, corrected by a fit to HSE06's own levels at 38 k-points. Near the edges the fit misses a point that is left out of it by about 6 meV, on average.", "The bands have a gap of 3.18 eV, against a gap of 2.40 eV in r²SCAN with spin–orbit coupling.", "Within 0.3 eV of their top, the valence bands have maxima at the zone-boundary point k = (1, 0, 0) (one valley) and at the zone-boundary point k = (1, 0, 0) (one valley, 0.26 eV lower). Here k is in the reciprocal axes of the conventional cell. Valleys with a barrier of under 15 meV between them count as one."]}, "run_times": {"this_property": ["r²SCAN+SOC single point with band energies, 7 runs (20 atoms, 48 k-points): from 8 s (bands at 8 k-points) to 36 s (bands at 106 k-points) on 16 vCPUs (AMD EPYC), summing to 2.6 min.", "Gaussian-process model of a hybrid's correction to the bands, 3 runs: 2 to 3 s each on 4 vCPUs (AMD EPYC), summing to 7 s.", "HSE06+SOC single point with band energies, 2 runs (20 atoms, 18 k-points, light settings): 92 s (bands at 12 k-points) and 3.1 min (bands at 18 k-points) on 16 vCPUs.", "BoltzTraP2, band interpolation and Boltzmann transport (20 atoms, 11 bands, 397 irreducible k-points): 8 s on 4 vCPUs (AMD EPYC).", "BoltzTraP2, band interpolation and search for valleys (20 atoms, 11 bands, 397 irreducible k-points): 6 s on 4 vCPUs (AMD EPYC).", "Together these used 2.0 vCPU-hours."]}}